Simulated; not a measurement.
{"formula": "CaPd4", "space_group": "Imma", "property": "orbital make-up of the electronic states", "method": {"name": "r²SCAN, with Löwdin's projections of the states", "program": "our DFT code", "known_error": "In our tests on 61 crystals, our DFT code and VASP agreed within 0.05 eV on a centre and 1 point on a share nine times in ten, but another choice of orbitals often changes a share by 10 to 60% of itself, and typically moves a centre by 0.1 eV, or by 0.3 for an early metal's d and 0.7 for a metal's p."}, "notes": ["Our DFT code projects the states on free atoms' orbitals, made orthogonal by Löwdin's method, and our own script averages over energy, so counts and shares are approximate.", "A shell's centre is the mean energy of the middle 80% of its filled states, over all its element's atoms, and its marks are the means around their 10% and 90% points. Its count includes its share of the bonds, so a formally empty shell has one too.", "Energies are from the Fermi level, and states are counted down to −12 eV. A shell may have gaps between its marks, so its centre is a mean and needn't be a level. Weight in a distant band can pull a mark far out, and the centre too.", "Densities of states are of both spins, and are converged to about 5%, except beside narrow peaks and in dips. Those at the Fermi level are averaged over about 0.1 eV, so beside a steep edge they take in its tail.", "The rest of the states lies in shells that aren't named, such as most elements' outer s, or in no orbital, as between the atoms. Most metals' empty p shells aren't projected on, so their neighbours' counts and shares take in part of that weight.", "The empty d shell of Ca is projected on for the shares, and not for the counts.", "The d shell of Ca is wide enough to take in part of the neighbours' states, so its weight at the Fermi level can be too high."], "values": {"filled_shells": {"Pd 4d": {"electrons_per_atom": 9.5, "centre_eV": -2.3, "lower_mark_eV": -4.0, "upper_mark_eV": -0.7}}, "states_at_the_fermi_level_per_eV_per_atom": 0.75, "mean_states_per_eV_per_atom_in_ranges_from_the_fermi_level": {"−1.5 to 0 eV": 1.7, "−0.3 to 0 eV": 1.01, "0 to 0.3 eV": 0.57, "0 to 1.5 eV": 0.31}, "shares_at_the_fermi_level_percent": {"Pd 4d": 84, "Ca 3d": 4, "the rest": 12}, "states_at_the_fermi_level_per_eV_per_atom_of_its_element": {"Ca 3d": 0.13, "Pd 4d": 0.79}}, "structure": {"cell": {"a": 4.404, "b": 5.614, "c": 13.722}, "sites": [["Ca", "4e", 0, 0.25, 0.3978], ["Pd", "4a", 0, 0, 0], ["Pd", "4e", 0, 0.25, 0.6145], ["Pd", "8h", 0, 0.012, 0.8041]], "relaxed_in": "r²SCAN", "starting_structure": "a calculated one from the Alexandria database"}, "ground_state": {"method": "r²SCAN", "program": "our DFT code", "energy_above_hull_meV_per_atom": 78, "magnetic_order": "none"}, "notes_on_the_results": {"notes": ["Within 1.5 eV of the Fermi level the density of states, per eV and atom and averaged over about 0.1 eV, is highest (2.42) at −1.45 eV. Within 1.5 eV of the Fermi level it is lowest (0.18) at +0.90 eV."]}, "run_times": {"this_property": ["Our DFT code, r²SCAN single point with density of states, 2 runs (10 atoms, 9×9×9 k-mesh, 16×16×16 k-mesh for the density of states): 65 s to 1.9 min each on 16 vCPUs (Intel Xeon).", "Of these, the runs added for the analysis of the shells (methods run: r²SCAN) used 17 vCPU-minutes.", "Of these, the runs added for the analysis of the Fermi level (methods run: r²SCAN) used 30 vCPU-minutes.", "A calculation may also rest on runs that weren't added for it."]}}